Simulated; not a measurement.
{"property": "capture of carriers at a defect's level", "host": "α-quartz SiO₂", "formula": "SiO2", "space_group": "P3_221", "defect": "C on a site of Si next to Ge on a site of Si", "symbol": "C_Si–Ge_Si", "level": "(0/-1)", "series": ["Capture at the levels of C_Si–Ge_Si in α-quartz SiO₂", "Capture at the (0/-1) level of C_Si in α-quartz SiO₂, alone and with a neighbouring defect", "Capture at the (0/-1) level of Ge_Si in α-quartz SiO₂, alone and with a neighbouring defect"], "method": "Every value is calculated by DFT, and not measured, in our plane-wave PAW DFT code. Each is under its method's name: the screened hybrid HSE06; DD-r²SCAN, which is r²SCAN with a share of 1/ε∞ = 0.417 of unscreened exact exchange; the middle-range hybrid HISS; or plain r²SCAN, whose gap is too narrow. The cell has 144 sites, on r²SCAN's lattice, with one mean-value k-point and smooth cutoffs centred on 510 eV (HSE06 and HISS) and 540 eV (DD-r²SCAN and r²SCAN). Each charge's start came from a search of many sites, shapes and spins in r²SCAN and HSE06, on an earlier build. HSE06 relaxed those starts. To find two states that a downhill path joins, one charge's structure is then given the other charge and relaxed. Each method relaxed both states at those spins, and followed each along the line through the minima, with closed shells kept unpolarised. Lower electronic states were searched for at both minima's structures, and not at the other points. The points take a looser SCF tolerance than the default, which moved a test's energy by under 0.2 meV. Where the carrier leaves its orbital on the defect, the difference of the two curves is extended as a straight line. Levels have Kumagai and Oba's correction (Phys. Rev. B 89, 195205), and count from that method's own band edges. The ions beyond the cell are added, as a second vibration that a point charge displaces, to the relaxation energies, Huang–Rhys factors, light, barriers and cross-sections. Cross-sections follow Alkauskas, Yan and Van de Walle (Phys. Rev. B 90, 075202), on each method's anharmonic curves. All take HSE06's electron–phonon coupling with the bands within 26 meV of the edge, uncorrected for the cell's charge, and a point charge's Sommerfeld factor at HSE06's harmonic mean mass. That analysis is by our own code. There is no spin–orbit coupling, dispersion term, vibrational entropy or narrowing of the gap by vibrations.", "lab_check": {"result": "This kind missed most of the marks that were set before it was compared with measurements. Only its levels passed. The figures are HSE06's, mostly for Si, Ge and GaN, and no gate oxide or silicon nitride was checked.", "levels": "Passed in HSE06 and DD-r²SCAN, and missed in the other two. 55 of 57 were found, and missed by 0.13 eV on average (10% of the gap), and by up to 0.67. DD-r²SCAN's missed by 0.13, HISS's by 0.18 and r²SCAN's by 0.28. Differences within a host missed by 0.14 eV, which is 90% of their mean size, though those over 0.2 eV had the right sign in 93% of pairs. The only three in oxides (Ga₂O₃ and ZnO) were all about 0.4 eV too shallow (34 to 71% of their depth). HSE06's gaps of GaN and AlN are 8% too narrow, and the other hybrids' 5 to 16% too wide. Oxides' gaps may be further off.", "relaxation_energies": "Missed. 20 were too large by 0.17 eV on average (53% of the measured mean), as an offset and not a factor, and the other hybrids' were larger still. In GaN about 0.07 eV of that comes from how the measured ones are defined. Changes within a host were good to 28%, and those over 0.1 eV had the right sign in 96% of pairs. Ten phonon energies were 37% too low, largely as they leave out the ions beyond the cell.", "light": "Missed. All 16 energies were too low, by 0.45 eV on average (17%; DD-r²SCAN's missed by 12% and HISS's by 11%) and by up to 1.3 in ZnO, though changes over 0.2 eV within a host all had the right sign. Ten widths in GaN were within 11% on average, but their order was unreliable.", "cross_sections": "Missed badly. 30 of 44 got a value. The 16 that release under three times their relaxation energy were off by a median factor of 10, and by up to 10⁵. The other 14 were off by a median factor of about 6,000, and by up to 10¹⁰ or more, nearly all too low, as were all 7 at attractive centres.", "barriers": "Missed. The cross-sections' own had a value for only 11, which missed by 0.02 eV on average, or as much as their size. Of the 16 classical barriers on the curves, 8 were under 0.1 eV, and the rest were 0.12 to 2.3 eV. So a high barrier or a small cross-section here doesn't show that the real capture is slow."}, "known_error": "A random sample, of 69 levels of 25 defects, was repeated in HSE06 in a cell about twice as large, at one k-point. In gaps over 2 eV the levels moved by 0.3% of the gap on average, the relaxation energies by 1.5% of their mean and the barriers by 5% of theirs. In narrower gaps those were 1.3%, 7% and 27%, the last mostly in a few cases. Cross-sections typically moved under twofold, but at worst by over 10⁵ (in Ge). By the later, fuller set of those repeats, about one in nine distances between the minima, and one in seven Huang–Rhys factors, moved by 10% or more. Searching 26 crossings in all coordinates changed their barriers by about 20% of their mean, and lowered 5 by over 0.1 eV. In a small cell, VASP's HSE06 repeated 172 sums of the two relaxation energies to 0.3% of their mean in the wider gaps, and to 0.5% in the narrower. In one more it ended in another electronic state, and was 55% higher. A barrier that rests on an extended curve is rough. Searching 61 defects again, with three times the random moves, found a lower state at 7 of their 183 stable charges (4%).", "definitions": "Q is the mass-weighted distance along the straight line from the higher charge's minimum (x = 0) to the lower's (x = 1). A charge's relaxation energy is its energy at the other's structure above its own minimum. Its phonon energy is from the cell's curvature along Q about that minimum, and its Huang–Rhys factor counts the phonons in its relaxation. A barrier on the curves is the least classical energy at which the two states meet, with the carrier at its band's edge. Tunnelling or a crossing off the line can make a real activation energy far lower, and a repulsive centre's field adds to it. Marcus's is (released − λ)²/4λ, for the mean relaxation energy λ, where the two are within twofold. A capture is inverted if it releases more than the final charge's relaxation energy. Light's energies are vertical ones, between the level and that band's edge. They're given where they lie in the gap and both charges keep the carrier on the defect, and don't show that it glows. A width is at half height, for a Gaussian. It takes one vibration along the line for all those in the cell, and so is narrower than they would give wherever soft and stiff ones both take part. A cross-section is for direct capture by many phonons alone, into one final structure, and is the coefficient over √(3kT/m), with the density-of-states mass. It leaves out capture through excited or hydrogen-like states, other vibrations, Auger capture and light, so a real one can be far larger. The carrier is taken to be in its band, though many oxides trap holes by themselves. A host's atom between the sites, with an empty site beside it, has sometimes just swung aside by about 1 Å, with its bonds whole. A small v is a vacancy.", "notes_with_values_in_HSE06_unless_they_name_another_method": ["Some of these results are doubtful; see the notes after them."], "band_gap_eV": {"HSE06": 7.82, "DD-r²SCAN": 10.58, "HISS": 8.97, "r²SCAN": 6.61}, "level_above_valence_band_eV": {"HSE06": 6.73, "DD-r²SCAN": 8.66, "HISS": 7.69, "r²SCAN": 5.68}, "distance_between_the_minima_u½Å": {"HSE06": 5.54, "DD-r²SCAN": 5.9, "HISS": 5.82, "r²SCAN": 5.53}, "longest_move_of_an_atom_Å": {"HSE06": 0.67, "DD-r²SCAN": 0.7, "HISS": 0.69, "r²SCAN": 0.68}, "part_of_each_relaxation_energy_from_ions_beyond_the_cell_eV": 0.33, "states": [{"charge": 0, "net_spin_μB": 0, "structure_in_HSE06": "One Ge lies on a 4-fold site of Si, with 4 O at 1.72 to 1.76 Å. One C lies on a 4-fold site of Si, with 4 O at 1.38 to 1.39 Å. Those two atoms are 2.90 Å apart.", "relaxation_energy_eV": {"HSE06": 2.63, "DD-r²SCAN": 2.92, "HISS": 2.87, "r²SCAN": 2.53}, "phonon_energy_meV": {"HSE06": 27, "DD-r²SCAN": 27, "HISS": 27, "r²SCAN": 27}, "Huang_Rhys_factor": {"HSE06": 88.0, "DD-r²SCAN": 98.0, "HISS": 97.0, "r²SCAN": 85.0}}, {"charge": -1, "net_spin_μB": 1, "structure_in_HSE06": "One Ge lies 0.37 Å from a 4-fold site of Si, with 4 O at 1.81 to 2.01 Å. One C lies on a 4-fold site of Si, with 4 O at 1.32 to 1.42 Å. Those two atoms are 2.90 Å apart.", "relaxation_is_a_rough_one_from_an_extended_curve_in": "HSE06, DD-r²SCAN, HISS and r²SCAN", "relaxation_energy_eV": {"HSE06": 2.37, "DD-r²SCAN": 3.0, "HISS": 2.81, "r²SCAN": 2.18}, "phonon_energy_meV": {"HSE06": 31, "DD-r²SCAN": 32, "HISS": 32, "r²SCAN": 30}, "Huang_Rhys_factor": {"HSE06": 69.0, "DD-r²SCAN": 87.0, "HISS": 81.0, "r²SCAN": 64.0}}], "electron_capture": {"reaction": "C_Si–Ge_Si(0) + e⁻ → C_Si–Ge_Si(-1)", "centre": "neutral", "energy_released_eV": {"HSE06": 1.09, "DD-r²SCAN": 1.93, "HISS": 1.29, "r²SCAN": 0.93}, "barrier_rests_on_an_extended_curve_in": "HSE06, DD-r²SCAN, HISS and r²SCAN", "Marcus's_barrier_eV": {"HSE06": 0.2, "DD-r²SCAN": 0.09, "HISS": 0.21, "r²SCAN": 0.21}, "absorbed_light_that_frees_the_carrier_eV": {"HSE06": 3.72, "DD-r²SCAN": 4.84, "HISS": 4.16, "r²SCAN": 3.46}, "direct_multiphonon_cross_section_at_300_K_cm²": {"HSE06": 4.1e-17, "DD-r²SCAN": 2.9e-15, "HISS": 1e-17, "r²SCAN": 1.8e-17}, "its_range_among_the_hybrids_in_decades": 2.5, "in_HSE06": {"coupling_eV_per_u½Å": 0.082, "coupling_taken_at": "C_Si–Ge_Si(-1)", "Sommerfeld_factor_at_300_K": 1.0, "coefficient_at_300_K_cm³_per_s": 6.8e-10, "cross_section_cm²": {"150 K": 3.6e-19, "450 K": 3e-16}, "its_activation_energy_near_300_K_eV": 0.15}}, "hole_capture": {"reaction": "C_Si–Ge_Si(-1) + h⁺ → C_Si–Ge_Si(0)", "centre": "attractive", "energy_released_eV": {"HSE06": 6.73, "DD-r²SCAN": 8.66, "HISS": 7.69, "r²SCAN": 5.68}, "barrier_on_the_curves_eV": {"HSE06": "over 2.5", "DD-r²SCAN": "over 2.5", "HISS": "over 2.5"}, "Marcus's_barrier_eV": {"HSE06": 1.8, "DD-r²SCAN": "over 2.5", "HISS": 2.06, "r²SCAN": 1.18}, "emitted_light_eV": {"HSE06": 4.11, "DD-r²SCAN": 5.74, "HISS": 4.81, "r²SCAN": 3.15}, "its_width_at_0_K_eV": {"HSE06": 0.69, "DD-r²SCAN": 0.72, "HISS": 0.71, "r²SCAN": 0.67}, "doubts_on_the_cross_section": "An attractive centre often captures much faster through its hydrogen-like states.", "direct_multiphonon_cross_section_at_300_K_cm²": {"HSE06": "under 1e-24", "DD-r²SCAN": "under 1e-24", "HISS": "under 1e-24", "r²SCAN": "under 1e-24"}, "in_HSE06": {"coupling_eV_per_u½Å": 0.0061, "coupling_taken_at": "C_Si–Ge_Si(-1)", "Sommerfeld_factor_at_300_K": 63.0}}, "agreement_between_methods": {"the_level_lies": {"in the gap's upper half": "HSE06, DD-r²SCAN, HISS and r²SCAN"}, "the_lower_barrier_on_the_curves_is": {"the electron's": "HSE06, DD-r²SCAN, HISS and r²SCAN"}, "the_electron's_capture_is": {"not inverted": "HSE06, DD-r²SCAN, HISS and r²SCAN"}, "the_hole's_capture_is": {"inverted": "HSE06, DD-r²SCAN, HISS and r²SCAN"}, "range_of_λ_among_the_hybrids_as_percent_of_its_mean": 17}, "atoms_in_HSE06": {"orbital_that_takes_the_carrier": "By Löwdin's projections at x = 0.5 and one k-point, which can make like atoms differ, it has 49% on Ge1 (mostly s), 13% on O6 (mostly p) and 13% on O4 (mostly p), and 2% on the half of the atoms that is furthest from the defect.", "bonds_and_near_distances_that_change_most_Å_from_0_to_-1": ["O4–Ge1 1.755 → 2.008", "O6–Ge1 1.728 → 1.896", "O7–Ge1 1.731 → 1.813", "O5–Ge1 1.725 → 1.805", "O4–C1 1.391 → 1.317", "O2–C1 1.382 → 1.419"], "columns": "atom | place at x = 0, in Å from the defect's middle | move to x = 1, in Å | moments at x = 0 and 1, in μB | Bader charges likewise", "nearest_atoms": ["Ge1 | 0.67 -0.96 0.85 | -0.19 0.13 0.07 | 0.00 0.44 | 2.64 1.99", "C1 | -0.67 0.96 -0.85 | 0.04 0.05 -0.17 | 0.00 0.01 | 2.31 2.29", "O1 | -1.44 -0.09 -1.29 | 0.01 0.00 -0.06 | 0.00 0.01 | -1.43 -1.43", "O2 | -1.51 1.96 -0.41 | 0.00 -0.09 0.08 | 0.00 0.00 | -1.42 -1.43", "O3 | 0.12 1.41 -1.90 | -0.40 0.21 -0.34 | 0.00 0.02 | -1.42 -1.43", "O4 | 0.15 0.58 0.21 | 0.33 0.12 -0.57 | 0.00 0.18 | -1.22 -1.22", "O5 | 0.75 -2.17 -0.37 | -0.05 0.00 0.12 | 0.00 0.03 | -1.49 -1.53", "O6 | -0.34 -1.57 2.12 | 0.07 -0.28 0.22 | 0.00 0.17 | -1.50 -1.50", "O7 | 2.21 -0.70 1.58 | -0.03 0.02 -0.05 | 0.00 0.04 | -1.50 -1.53"]}, "curves_in_HSE06": {"columns": "x | Q in u½Å | the cell's energy in eV above its own minimum, of C_Si–Ge_Si(0) | of C_Si–Ge_Si(-1). Brackets mark a point that the curve leaves out, as one charge's electrons are changing their state there or before it, and a dash one that wasn't obtained.", "points": ["-0.86 | -4.75 | 2.635 | (4.083)", "-0.66 | -3.64 | 1.432 | (2.939)", "-0.45 | -2.51 | 0.629 | (2.169)", "-0.24 | -1.31 | 0.159 | (1.705)", "0.00 | 0.00 | 0.000 | (1.477)", "0.17 | 0.92 | 0.071 | (1.352)", "0.33 | 1.85 | 0.273 | 1.093", "0.50 | 2.77 | 0.599 | 0.711", "0.67 | 3.69 | 1.044 | 0.346", "0.83 | 4.61 | 1.608 | 0.092", "1.00 | 5.54 | 2.296 | 0.000", "1.21 | 6.69 | 3.334 | 0.156", "1.40 | 7.78 | 4.515 | 0.608", "1.61 | 8.91 | 5.948 | 1.402", "1.83 | 10.11 | 7.683 | 2.596"]}, "host_crystal": {"primitive_cell_Å": ["4.9192 0.0000 0.0000", "-2.4596 4.2602 0.0000", "0.0000 0.0000 5.4160"], "supercell_matrix": [[-2, 1, 0], [-2, -3, 0], [2, 1, 2]], "nearest_image_Å": 13, "means_over_directions_in_r²SCAN": {"optical_permittivity": 2.4, "static_permittivity": 4.5, "mean_longitudinal_optical_phonon_meV": 124}, "masses_of_one_band_and_valley_in_HSE06": {"electron": {"density_of_states": 0.49, "harmonic_mean": 0.49}, "hole": {"density_of_states": 4.2, "harmonic_mean": 3.0}}}, "notes_on_the_results": {"notes_with_values_in_HSE06_unless_they_name_another_method": ["C_Si–Ge_Si(-1) is never the lowest charge (a negative U), by at least 0.20 eV: 0 and -2 are equal at 6.53 eV from the valence band's edge.", "In HSE06, DD-r²SCAN, HISS and r²SCAN an atom moves by over 0.6 Å, so one straight vibration describes the change only roughly.", "A level that involves a strongly relaxed state can depend on the cell. "]}, "run_times": ["HSE06 relaxation and search for lower electronic states in our DFT code, 3 runs (144 atoms): 16 to 19 s each on one H100.", "HSE06 in our DFT code: both charges' relaxations, the points of both curves, and the searches for lower electronic states (144 atoms): 136 s on one H100.", "HSE06 relaxation of the perfect supercell, and band edges in the primitive cell, in our DFT code (144 atoms): 15 s on one H200.", "HSE06 electron–phonon couplings with the band edges in our DFT code (144 atoms): 79 s on one H100.", "DD-r²SCAN in our DFT code: both charges' relaxations, the points of both curves, and the searches for lower electronic states (144 atoms): 210 s on one H100.", "DD-r²SCAN relaxation of the perfect supercell, and band edges in the primitive cell, in our DFT code (144 atoms): 14 s on one H200.", "HISS in our DFT code: both charges' relaxations, the points of both curves, and the searches for lower electronic states (144 atoms): 204 s on one H100.", "HISS relaxation of the perfect supercell, and band edges in the primitive cell, in our DFT code (144 atoms): 24 s on one H200.", "r²SCAN in our DFT code: both charges' relaxations, the points of both curves, and the searches for lower electronic states (144 atoms): 616 s on 32 vCPUs (AMD EPYC 9755).", "r²SCAN relaxation of the perfect supercell, and band edges in the primitive cell, in our DFT code (144 atoms): 10 s on 32 vCPUs (AMD EPYC)."]}